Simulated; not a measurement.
{"formula": "TbB6", "space_group": "Pm-3m", "property": "surface energy and work function", "of": {"face": "(1 1 1)", "termination": "3 B, with Tb at 0.47 Å beneath it as cut"}, "method": {"name": "r²SCAN on a slab", "program": "our DFT code", "known_error": "In our r²SCAN tests, work functions were 0.2 eV too low on average and up to 0.7 (37 faces of 16 crystals), and five elements' mean surface energies within 21% of measurement; compounds' are untested."}, "notes": ["The surface stress is rough: in our test on one face of a metal, it went from 0.8 to 1.9 N/m with the mesh and the thickness.", "The cut breaks 41.4 Tb–B (3.00 Å) and 20.7 B–B (1.74 Å) bonds per nm², for the two new faces together.", "The slab is bare and stoichiometric. A learned potential (PET-OMat) chose its cut and starting positions, from which r²SCAN relaxed it. A reconstruction may have been missed, and no other thickness was tried.", "The remaining notes are on the crystal's structure and ground state.", "Tb is calculated as trivalent, with its 4f electrons held in the core, so their moment and levels are left out. Its PAW file is pslibrary's, regenerated with an added f projector that was set by agreement with VASP."], "values": {"surface_energy_J_per_m2": 1.45, "work_function_eV": 4.2, "tensile_surface_stress_averaged_over_directions_N_per_m": 0.8, "outer_atoms_move_out_from_slab_middle_A": {"B": -0.12}}, "measured": ["Measured on TbB6 (Pm-3m): work function 3.26 eV (one of two conflicting values).", "Measured on TbB6 (Pm-3m): work function 3.26 eV (thermionic emission)."], "structure": {"cell": {"a": 4.089}, "sites": [["Tb", "1a", 0, 0, 0], ["B", "6f", 0.1989, 0.5, 0.5]], "relaxed_in": "r²SCAN", "starting_structure": "a calculated one from the Materials Project", "slab": {"atoms": 35, "thickness_A": 11.8, "surface_cell": {"a": 5.78, "b": 5.78, "gamma": 60.0}}}, "ground_state": {"method": "r²SCAN", "program": "our DFT code", "energy_above_hull_meV_per_atom": 5, "magnetic_order_without_4f_moments": "none"}, "run_times": {"this_property": ["The learned potential PET-OMat, first guess at the structure, which DFT may not use (7 atoms): 7 s on 4 vCPUs (AMD EPYC).", "The learned potential PET-OMat, screening and relaxations of candidate slabs, 3 runs (at most 112 atoms): from 67 s (1 face) to 6.9 min (7 faces) on 16 vCPUs, summing to 9.7 min.", "Our DFT code, r²SCAN relaxation in a fixed cell, 3 runs (cell with vacuum): from 7 s (35 atoms, 49 k-points, 5 steps) to 38 s (56 atoms, 45 k-points, 6 steps) on 16 vCPUs (AMD EPYC), summing to 72 s.", "Our DFT code, r²SCAN single point, 5 runs: from 15 s (35 atoms, 100 k-points, cell with vacuum) to 41 s (56 atoms, 98 k-points, cell with vacuum) on 16 vCPUs (AMD EPYC), summing to 2.0 min.", "Our DFT code, r²SCAN single point (7 atoms, 2,800 k-points): 26 s on 4 vCPUs (AMD EPYC).", "Together these used 3.5 vCPU-hours.", "These runs were for 3 cuts of its faces together."]}}